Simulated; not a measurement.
{"formula": "Ca4Au3Sn", "space_group": "Pmm2", "property": "Bader charges", "method": {"name": "r²SCAN, with Bader's analysis of the density", "program": "our DFT code", "known_error": "In our tests on over 100 crystals, our DFT code's and VASP's mean charges of an element differed by 0.01 e in the median, and by about 0.3 e at most, in perchlorates, where our DFT code's match a calculation with all the electrons."}, "notes": ["Sites are numbered by element in the order of the structure's list, and are given only where an element's atoms differ by 0.05 e or more.", "A Bader charge is not an oxidation state: in a salt it's usually smaller, and in an alloy it also counts how the atoms share the space.", "Our own script averages the atoms' charges, and gives any maximum of the density on a bond between two like atoms of a non-metal or metalloid to those atoms.", "Electrons between the atoms, as in an electride, count as an atom's unless the density has a maximum there.", "The values leave out spin–orbit coupling."], "caution": "The crystal's structure or ground state is in some doubt; see the notes after the results.", "structure": {"cell": {"a": 3.98, "b": 4.687, "c": 11.258}, "sites": [["Ca", "1a", 0, 0, 0], ["Ca", "1b", 0, 0.5, 0.2931], ["Ca", "1c", 0.5, 0, 0.5016], ["Ca", "1d", 0.5, 0.5, 0.7772], ["Au", "1a", 0, 0, 0.7187], ["Au", "1b", 0, 0.5, 0.5666], ["Au", "1c", 0.5, 0, 0.2268], ["Sn", "1d", 0.5, 0.5, 0.0656]], "relaxed_in": "r²SCAN", "starting_structure": "a calculated one from the Alexandria database"}, "values": {"mean_charges_e": {"Ca": 1.39, "Au": -1.42, "Sn": -1.29}, "charges_of_unlike_sites_e": {"Ca1": 1.36, "Ca2": 1.4, "Ca3": 1.41, "Ca4": 1.4, "Au1": -1.33, "Au2": -1.37, "Au3": -1.57}, "mean_basin_volumes_Å3": {"Ca": 15.0, "Au": 36.6, "Sn": 40.1}}, "ground_state": {"method": "r²SCAN", "program": "our DFT code", "energy_above_hull_meV_per_atom": 38, "magnetic_order": "none"}, "notes_on_the_results": {"notes": ["The remaining notes are on the crystal's structure and ground state.", "Another structure of this formula, one from Alexandria in space group R-3m, lies 16 meV per atom below the crystal."]}, "run_times": {"this_property": ["Our DFT code, r²SCAN single point with Bader charges (8 atoms, 432 k-points): 39 s on 4 vCPUs (AMD EPYC)."]}}